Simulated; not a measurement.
{"formula": "LiGeF5", "space_group": "C2/c", "property": "orbital make-up of the electronic states", "method": {"name": "r²SCAN, with Löwdin's projections of the states", "program": "our DFT code", "known_error": "In our tests on 61 crystals, our DFT code and VASP agreed within 0.05 eV on a centre and 1 point on a share nine times in ten, but another choice of orbitals often changes a share by 10 to 60% of itself, and typically moves a centre by 0.1 eV, or by 0.3 for an early metal's d and 0.7 for a metal's p."}, "notes": ["Our DFT code projects the states on free atoms' orbitals, made orthogonal by Löwdin's method, and our own script averages over energy, so counts and shares are approximate.", "A shell's centre is the mean energy of the middle 80% of its filled states, over all its element's atoms, and its marks are the means around their 10% and 90% points. Its count includes its share of the bonds, so a formally empty shell has one too.", "What a shell has below the lowest energy that is counted, as in the 2s bands of N, O and F, is left out, so its count can be short.", "Energies are from the valence-band top, and states are counted down to −12 eV, or −17 for Ge 4s. A shell may have gaps between its marks, so its centre is a mean and needn't be a level. Weight in a distant band can pull a mark far out, and the centre too.", "The shares of the highest filled and the lowest empty state are means over any states that are degenerate with them. Those within 0.3 eV can differ, since a flatter band nearby can outweigh that state.", "The rest of the states lies in shells that aren't named, such as most elements' outer s, or in no orbital, as between the atoms. At the lowest empty state it is so large that the named shells are a poor description. Most metals' empty p shells aren't projected on, so their neighbours' counts and shares take in part of that weight.", "The remaining notes are on the crystal's structure and ground state.", "The gap of a halide in r²SCAN is typically 25 to 35% too narrow, by our tests."], "values": {"filled_shells": {"Ge 4s": {"electrons_per_atom": 0.5, "centre_eV": -6.93, "lower_mark_eV": -7.6, "upper_mark_eV": -5.1}, "Ge 4p": {"electrons_per_atom": 0.7, "centre_eV": -3.92, "lower_mark_eV": -5.8, "upper_mark_eV": -2.3}, "F 2p": {"electrons_per_atom": 5.6, "centre_eV": -1.74, "lower_mark_eV": -4.4, "upper_mark_eV": -0.4}}, "shares_within_0.3_eV_of_the_valence_band_top_percent": {"F 2p": 100}, "shares_within_0.3_eV_of_the_conduction_band_bottom_percent": {"Ge 4s": 42, "F 2p": 21, "Ge 4p": 1, "the rest": 37}, "shares_of_the_highest_filled_state_percent": {"F 2p": 100}, "shares_of_the_lowest_empty_state_percent": {"Ge 4s": 39, "F 2p": 19, "the rest": 42}}, "structure": {"cell": {"a": 7.8, "b": 6.81, "c": 7.316, "beta": 118.37}, "sites": [["Li", "4e", 0, 0.4245, 0.25], ["Ge", "4a", 0, 0, 0], ["F", "4e", 0, 0.9291, 0.25], ["F", "8f", 0.0358, 0.2499, 0.463], ["F", "8f", 0.2543, 0.0376, 0.1377]], "relaxed_in": "r²SCAN", "starting_structure": "a calculated one from the Alexandria database"}, "ground_state": {"method": "r²SCAN", "program": "our DFT code", "energy_above_hull_meV_per_atom": 0, "magnetic_order": "none"}, "run_times": {"this_property": ["Our DFT code, r²SCAN single point with density of states (14 atoms, 6×6×6 k-mesh, 12×12×12 k-mesh for the density of states): 36 s on 16 vCPUs (Intel Xeon)."]}}